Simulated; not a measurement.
{"material": "amorphous SiO₂/largely crystalline HfO₂ with an oxide layer of 75% Po and 25% Ta", "family": "dipole layers between amorphous silica and largely crystalline hafnia", "design": {"dopant": "Po", "codopant": "Ta", "share": 25}, "added_cations_1e14_per_cm2": {"Po": 5.44, "Ta": 1.81}, "method": "Learned potentials made this structure. NEP89 quenched the two films, and PET-MAD relaxed them, and then, with every mass set to 25 u, melted the middle of the stack at 5000 K, held it at 3200 K for 4.5 ps, cooled it to 1400 K in 9 ps and then to 100 K, and relaxed it. r²SCAN at 500 eV (PAW, Γ point, dipole correction) then relaxed it for up to 12 steps, towards 0.12 eV/Å. Atoms tagged 0 stayed where the potentials put them, and those tagged 2 moved as one body. The undoped stacks' and crystalline oxides' values were calculated beforehand in the DFT code, with the same PAW files. A threshold shift is the vacuum step of a blank, which is the same stack with a layer of HfO₂, less this stack's.", "check_against_measurements": "This method missed its check: for six elements, differences between mean shifts were 0.32 V off, where 0.25 was allowed and predicting no change gives 0.44. That supports a large change's direction, and not its size. The other quantities are unchecked. No measured shift was compared for Po.", "limits": "There is no silicon channel, gate metal or fixed charge, and the layer was put at the interface by hand. The potentials have no explicit long-range electrostatics. PET-MAD's energies favour large dipoles more than r²SCAN's do, so it probably exaggerates differences between layers. The slab's free faces can set its gap. The melt's height is fixed by an assumed volume for each oxide, which the added thickness mostly repeats.", "note": "This is one small glass. Its step scatters from glass to glass by 0.6 to 1.2 V, depending on the layer, so only the mean of many is a prediction. A state's shares are as the DFT code divides it among the atoms, and another division would give other shares.", "zero_of_the_shifts": "The blank only adds HfO₂ to HfO₂, which should shift nothing, yet its vacuum step lies 0.26 ± 0.05 V from that of the stack with no layer, for an unknown cause. So the zero of these shifts is unsure by about that much, and those from the blank were mostly more negative than the measured ones.", "threshold_shift_of_all_cells_V": {"mean": -0.857, "standard_error": 0.063, "cells": 126, "mean_from_the_stack_with_no_layer": -0.587}, "r2SCAN": {"vacuum_step_hafnia_less_silica_eV": -1.097, "slab_gap_eV": 3.125, "highest_filled_state_shares": {"O": 0.96, "Si": 0.0, "Hf": 0.04, "Po": 0.0, "Ta": 0.0}, "lowest_empty_state_shares": {"O": 0.48, "Si": 0.02, "Hf": 0.05, "Po": 0.43, "Ta": 0.02}, "threshold_shift_V": -0.428, "largest_force_left_eV_per_angstrom": 0.424, "dopants": {"Po": {"effective_coordination_number": 3.9, "oxygen_bond_angstrom": 2.102, "share_of_its_oxygens_on_Si": 0.5, "share_of_its_oxygens_on_Hf": 0.32}, "Ta": {"effective_coordination_number": 5.57, "oxygen_bond_angstrom": 1.99, "share_of_its_oxygens_on_Si": 0.25, "share_of_its_oxygens_on_Hf": 0.67}}, "Si_O_Si_bridges": 42, "oxygens_on_one_Si": 13, "O_O_bonds": 0}, "structure_from_the_learned_potentials": {"cell_angstrom": [10.5, 10.5, 30.0], "elements": "O Si Si O O O Si O O O O Si O Si Si O Si Si O O O Si Si O O O O O O O O O Si O O O Si Si O O O Si O O O O Si O Si O Si O O O O Si O O Si Si O O Si Si O O Si O Si O O O Hf O O Hf O O Hf O O O Hf Hf Hf O O Hf O O Hf O O Hf O O O Hf O O O O O O Hf Hf O O O O O O O O O O O Hf Hf O O O O O O Hf Hf O O Hf O O Hf Hf Hf O O O O Hf O Hf Hf Hf O O Po O O O Po O Ta O O O Po O O Ta O Po O Po O O O Po O", "tags": "1101111001111010111110111011011110010100000000110000011001111100100100001221221122211221221112221111111221112112122212211121221222112222211112211111111111111111111111111", "positions_angstrom": [[1.541, 2.507, 9.758], [1.732, 7.927, 9.512], [0.545, 3.571, 9.031], [3.451, 6.394, 17.366], [10.419, 4.397, 10.262], [8.432, 4.768, 12.052], [4.82, 2.41, 11.909], [4.433, 6.752, 5.444], [5.133, 9.379, 5.94], [8.81, 9.124, 10.769], [4.847, 5.526, 9.675], [9.483, 5.45, 11.034], [10.03, 4.069, 15.795], [8.955, 9.348, 7.081], [5.188, 10.319, 13.565], [5.259, 4.156, 5.5], [2.041, 6.399, 16.388], [8.161, 9.649, 13.623], [4.054, 9.396, 12.827], [5.885, 3.484, 12.463], [5.642, 9.034, 18.733], [8.358, 6.497, 8.334], [3.588, 9.731, 11.288], [6.282, 5.959, 12.696], [3.281, 2.958, 11.78], [4.256, 7.725, 7.882], [8.718, 6.341, 9.908], [8.556, 2.422, 12.785], [6.817, 6.023, 8.258], [8.563, 8.105, 13.336], [10.333, 6.307, 12.122], [8.169, 9.92, 15.212], [5.746, 0.482, 9.668], [9.848, 2.943, 8.057], [9.446, 10.3, 8.295], [0.806, 2.03, 12.324], [4.066, 5.213, 5.878], [2.035, 2.042, 11.235], [5.896, 3.523, 7.91], [5.955, 1.586, 5.985], [10.474, 4.151, 5.767], [6.244, 3.152, 6.364], [1.408, 8.662, 8.118], [2.59, 8.597, 5.877], [10.284, 9.016, 6.155], [8.441, 7.936, 7.654], [6.834, 4.658, 11.868], [9.663, 1.11, 10.677], [6.064, 0.06, 6.598], [7.864, 3.404, 6.178], [1.165, 8.214, 6.585], [2.559, 4.74, 5.43], [1.379, 4.453, 7.934], [7.334, 0.448, 9.764], [2.658, 0.545, 11.174], [1.242, 4.994, 6.382], [0.971, 6.608, 6.413], [2.433, 6.494, 9.336], [9.756, 1.46, 12.286], [8.864, 10.463, 9.838], [4.96, 9.798, 10.447], [6.875, 4.238, 10.282], [9.262, 3.897, 6.842], [3.867, 6.323, 8.671], [2.657, 8.593, 10.667], [5.434, 0.229, 8.098], [4.122, 8.143, 6.283], [0.276, 7.782, 10.089], [6.134, 4.733, 8.972], [9.126, 5.378, 7.484], [7.634, 10.082, 6.441], [3.843, 5.244, 7.477], [3.786, 2.493, 19.216], [5.6, 7.729, 22.753], [5.599, 10.453, 22.559], [0.464, 2.48, 19.167], [9.1, 7.729, 22.751], [7.352, 5.243, 24.514], [0.298, 8.011, 18.65], [7.333, 3.92, 20.111], [9.102, 10.452, 22.56], [0.349, 2.802, 24.564], [9.1, 3.95, 24.141], [9.239, 5.093, 20.428], [7.35, 2.515, 18.658], [3.849, 5.244, 24.514], [9.098, 2.478, 22.751], [3.835, 7.624, 19.286], [3.849, 8.052, 24.566], [7.349, 2.801, 24.57], [9.03, 10.393, 20.37], [0.342, 1.108, 20.855], [3.888, 9.105, 20.688], [9.101, 9.199, 24.143], [0.35, 8.051, 24.566], [0.35, 10.494, 24.517], [1.889, 0.558, 14.969], [2.008, 5.102, 20.469], [9.41, 10.488, 12.983], [7.313, 9.095, 20.725], [7.423, 6.362, 20.885], [8.804, 9.116, 18.692], [2.246, 7.756, 15.494], [0.349, 5.244, 24.514], [2.1, 3.949, 24.141], [7.336, 7.716, 19.258], [3.858, 6.346, 20.902], [0.516, 6.387, 17.003], [7.35, 10.492, 24.517], [3.908, 1.136, 20.885], [5.624, 6.552, 19.063], [9.101, 5.203, 22.557], [7.694, 3.996, 17.225], [2.1, 10.452, 22.56], [5.6, 5.203, 22.558], [5.6, 2.478, 22.754], [0.424, 9.246, 17.034], [5.6, 3.95, 24.141], [7.349, 6.614, 23.041], [1.922, 6.738, 19.291], [2.472, 4.973, 15.72], [0.251, 6.324, 20.986], [2.1, 2.478, 22.752], [0.35, 3.81, 20.768], [3.85, 2.802, 24.567], [3.849, 1.363, 23.042], [5.601, 5.037, 20.403], [7.35, 8.051, 24.568], [2.099, 5.203, 22.558], [2.1, 9.199, 24.142], [9.753, 4.186, 18.58], [0.338, 9.166, 20.311], [0.349, 6.613, 23.04], [5.601, 9.2, 24.143], [0.348, 1.363, 23.041], [2.099, 7.73, 22.75], [3.85, 10.493, 24.518], [0.632, 1.962, 17.197], [3.938, 3.838, 20.704], [2.133, 10.246, 20.419], [7.321, 1.109, 20.877], [7.349, 1.364, 23.043], [3.849, 6.614, 23.04], [5.63, 10.359, 20.419], [4.836, 1.317, 13.112], [9.041, 1.499, 18.998], [1.323, 2.537, 15.475], [5.174, 10.102, 15.193], [3.635, 2.793, 16.765], [5.611, 1.402, 18.907], [10.308, 8.334, 12.002], [7.716, 6.794, 16.83], [9.055, 5.326, 17.066], [7.179, 1.55, 16.678], [5.077, 4.096, 18.444], [5.232, 1.832, 10.435], [6.75, 6.51, 14.712], [6.691, 9.987, 13.038], [2.393, 9.028, 18.651], [4.182, 4.561, 16.771], [8.319, 5.302, 14.868], [6.741, 10.115, 16.641], [2.144, 3.789, 18.892], [8.445, 2.972, 14.857], [10.066, 1.767, 14.67], [9.132, 6.544, 18.852], [5.479, 4.996, 15.5], [2.277, 9.664, 16.425], [2.191, 1.206, 19.047]]}, "structure_after_r2SCAN": {"cell_angstrom": [10.5, 10.5, 30.0], "elements": "O Si Si O O O Si O O O O Si O Si Si O Si Si O O O Si Si O O O O O O O O O Si O O O Si Si O O O Si O O O O Si O Si O Si O O O O Si O O Si Si O O Si Si O O Si O Si O O O Hf O O Hf O O Hf O O O Hf Hf Hf O O Hf O O Hf O O Hf O O O Hf O O O O O O Hf Hf O O O O O O O O O O O Hf Hf O O O O O O Hf Hf O O Hf O O Hf Hf Hf O O O O Hf O Hf Hf Hf O O Po O O O Po O Ta O O O Po O O Ta O Po O Po O O O Po O", "tags": "1101111001111010111110111011011110010100000000110000011001111100100100001221221122211221221112221111111221112112122212211121221222112222211112211111111111111111111111111", "positions_angstrom": [[1.571, 2.51, 9.692], [1.724, 7.927, 9.512], [0.545, 3.571, 9.031], [3.125, 6.79, 16.685], [10.428, 4.384, 10.28], [8.406, 4.694, 12.071], [4.801, 2.511, 11.837], [4.433, 6.752, 5.444], [5.133, 9.379, 5.94], [8.798, 9.094, 10.723], [4.85, 5.513, 9.676], [9.469, 5.421, 11.046], [9.736, 4.316, 15.374], [8.955, 9.348, 7.081], [5.197, 10.418, 13.487], [5.259, 4.156, 5.5], [1.706, 6.643, 15.721], [8.154, 9.715, 13.532], [4.024, 9.487, 12.815], [5.782, 3.67, 12.399], [5.448, 9.424, 18.197], [8.358, 6.497, 8.334], [3.55, 9.789, 11.269], [6.31, 6.173, 12.35], [3.25, 3.018, 11.732], [4.256, 7.725, 7.882], [8.697, 6.313, 9.924], [8.216, 2.19, 12.458], [6.817, 6.023, 8.258], [8.485, 8.148, 13.26], [10.269, 6.302, 12.145], [8.136, 9.948, 15.118], [5.755, 0.53, 9.658], [9.848, 2.943, 8.057], [9.446, 10.3, 8.295], [0.754, 2.17, 12.23], [4.066, 5.213, 5.878], [2.007, 2.092, 11.193], [5.896, 3.523, 7.91], [5.955, 1.586, 5.985], [10.474, 4.151, 5.767], [6.244, 3.152, 6.364], [1.408, 8.662, 8.118], [2.59, 8.597, 5.877], [10.284, 9.016, 6.155], [8.441, 7.936, 7.654], [6.8, 4.758, 11.752], [9.747, 1.041, 10.681], [6.064, 0.06, 6.598], [7.864, 3.404, 6.178], [1.165, 8.214, 6.585], [2.559, 4.74, 5.43], [1.379, 4.453, 7.934], [7.34, 0.473, 9.775], [2.613, 0.594, 11.185], [1.242, 4.994, 6.382], [0.971, 6.608, 6.413], [2.452, 6.504, 9.362], [9.699, 1.502, 12.319], [8.875, 10.472, 9.841], [4.928, 9.875, 10.444], [6.937, 4.22, 10.226], [9.262, 3.897, 6.842], [3.867, 6.323, 8.671], [2.605, 8.648, 10.671], [5.434, 0.229, 8.098], [4.122, 8.143, 6.283], [0.28, 7.705, 10.083], [6.134, 4.733, 8.972], [9.126, 5.378, 7.484], [7.634, 10.082, 6.441], [3.843, 5.244, 7.477], [3.597, 2.881, 18.648], [5.403, 8.13, 22.2], [5.402, 10.854, 22.006], [0.249, 2.858, 18.651], [8.903, 8.13, 22.198], [7.155, 5.644, 23.961], [0.102, 8.27, 18.142], [7.089, 4.304, 19.658], [8.905, 10.853, 22.007], [0.152, 3.203, 24.011], [8.903, 4.351, 23.588], [9.026, 5.472, 19.919], [7.227, 2.985, 18.161], [3.652, 5.645, 23.961], [8.901, 2.88, 22.198], [3.664, 8.067, 18.732], [3.652, 8.453, 24.013], [7.152, 3.202, 24.016], [8.824, 10.766, 19.843], [0.146, 1.483, 20.316], [3.696, 9.48, 20.168], [8.904, 9.6, 23.59], [0.154, 8.452, 24.012], [0.154, 10.895, 23.963], [1.763, 0.823, 14.652], [1.821, 5.502, 19.916], [9.479, 10.455, 12.949], [7.123, 9.468, 20.175], [7.214, 6.749, 20.325], [8.49, 9.561, 18.077], [1.771, 7.917, 14.71], [0.152, 5.645, 23.961], [1.904, 4.35, 23.588], [7.113, 8.051, 18.699], [3.649, 6.743, 20.336], [0.25, 6.627, 16.482], [7.153, 10.893, 23.963], [3.745, 1.514, 20.301], [5.394, 6.939, 18.509], [8.905, 5.604, 22.004], [7.333, 4.495, 16.805], [1.904, 10.853, 22.006], [5.404, 5.604, 22.005], [5.404, 2.879, 22.2], [0.298, 9.422, 16.495], [5.404, 4.351, 23.588], [7.152, 7.015, 22.487], [1.753, 7.179, 18.727], [2.17, 5.196, 15.152], [0.052, 6.742, 20.396], [1.904, 2.879, 22.198], [0.173, 4.22, 20.228], [3.653, 3.203, 24.014], [3.653, 1.764, 22.489], [5.359, 5.436, 19.876], [7.154, 8.452, 24.015], [1.902, 5.604, 22.005], [1.903, 9.6, 23.589], [9.419, 4.483, 18.092], [0.14, 9.567, 19.672], [0.152, 7.014, 22.487], [5.404, 9.601, 23.59], [0.152, 1.764, 22.488], [1.903, 8.131, 22.196], [3.653, 10.894, 23.964], [0.363, 2.29, 16.712], [3.711, 4.212, 20.172], [1.944, 10.652, 19.863], [7.124, 1.494, 20.337], [7.152, 1.765, 22.489], [3.652, 7.015, 22.487], [5.452, 10.755, 19.895], [4.884, 1.422, 13.034], [8.847, 1.844, 18.488], [1.162, 2.812, 15.036], [5.187, 10.222, 15.098], [3.402, 3.124, 16.267], [5.5, 1.822, 18.318], [10.253, 8.314, 11.961], [7.421, 7.236, 16.431], [8.773, 5.684, 16.551], [7.282, 2.024, 16.086], [4.797, 4.544, 17.921], [5.228, 1.908, 10.38], [6.541, 6.909, 14.341], [6.676, 10.018, 12.937], [2.329, 9.528, 18.039], [3.895, 4.927, 16.247], [8.074, 5.703, 14.571], [6.804, 10.57, 16.489], [1.944, 4.22, 18.316], [8.202, 3.252, 14.357], [9.866, 2.077, 14.14], [8.936, 6.923, 18.336], [5.215, 5.386, 15.024], [2.14, 9.734, 15.828], [1.986, 1.646, 18.544]]}, "run_times": ["melt and quench of 2 cells with the learned potential PET-MAD, 64 runs (169 atoms): 2,143 to 4,948 s each on 4 vCPUs (AMD EPYC, Intel Xeon).", "r²SCAN relaxation, 128 runs (169 atoms): 543 to 2,041 s each on 16 vCPUs (AMD EPYC, Intel Xeon).", "HSE06 single point, 4 runs (169 atoms): 779 to 1,603 s each on 16 vCPUs (AMD EPYC)."]}